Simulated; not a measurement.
{"formula": "Yb5Si3", "space_group": "P6_3/mcm", "property": "electric field gradients and quadrupole couplings", "method": {"name": "r²SCAN", "program": "dft", "known_error": "In our tests on 74 crystals, none a known magnet or with a U, 83 quadrupole couplings lay typically 10% from the measured ones, but small ones can be far off, and in four salts with nearly degenerate d orbitals Fe's Mössbauer splittings were mostly 1.6 to 3 times too large."}, "notes": ["The gradients are for atoms at rest. Vzz is the tensor's principal value of largest size. A site's number counts its element's sites in the structure's order.", "Spin–orbit coupling is left out, which can move the gradients at and beside Yb. In our tests it moved some heavy elements' by next to nothing, and Bi's in Bi₂Se₃ by over half.", "The remaining notes are on the crystal's structure and ground state.", "A real form can lie above another if it is made at high pressure or temperature. DFT can also misrank two forms, as r²SCAN puts rutile above anatase, and hcp Co above bcc.", "r²SCAN binds trivalent Yb too weakly, by about 0.6 eV for each Yb atom beyond its usual error, and divalent YbCl₂ by 0.4, in our tests against measurement. It also puts Yb's filled 4f levels too high, which narrows the gap of a compound of divalent Yb or closes it."], "caution": "Some of these results are doubtful; see the notes after them.", "structure": {"cell": {"a": 8.499, "c": 6.45}, "sites": [["Yb", "4d", "1/3", "2/3", 0], ["Yb", "6g", 0.2737, 0, 0.25], ["Si", "6g", 0.6213, 0, 0.25]], "relaxed_in": "r²SCAN", "starting_structure": "a calculated one from the Materials Project"}, "values": {"sites": {"Yb1": {"Vzz_1e21_V_per_m2": null}, "Yb2": {"Vzz_1e21_V_per_m2": null}, "Si": {"Vzz_1e21_V_per_m2": 2.76, "asymmetry": 0.15, "Vzz_axis": "along c"}}}, "ground_state": {"method": "r²SCAN", "program": "dft", "energy_above_hull_meV_per_atom": 54, "magnetic_order": "ferrimagnetic", "kind_of_order_is_decided_in_this_method": false}, "notes_on_the_results": {"notes": ["In 10²¹ V/m², Vzz comes out as +0.68 (asymmetry 0.13) at Yb1 and −14.0 (asymmetry 0.07) at Yb2. That isn't given as a value, since the f shell may be partly filled, and this calculation can't be relied on for which of its orbitals are filled.", "The gradients are those of the magnetic state, whose order, uneven filling of the orbitals or slight distortion can give a site a gradient or an asymmetry that the structure's symmetry forbids. Where it makes a site's atoms differ, the largest is given. Vzz runs from −14.0 to −13.5 at Yb2.", "The remaining notes are on the crystal's structure and ground state.", "The crystal lies 54 meV per atom above another structure of this formula, one built by analogy with a form of Ca₅Si₃, in space group I4/mcm.", "The magnetic order is undecided, since the lowest states are too close to rank with confidence. DFT often gives a metal weak moments that the real one lacks, so this one's may not be real.", "Spin–orbit coupling takes the ground state's density of states at the Fermi level from 2.70 to 4.82 per eV per atom. So large a change may come from a sharp peak, and is then unreliable.", "Spin–orbit coupling takes the ground state's largest spin moment from 0.33 to 0.21 μB."]}, "run_times": {"this_property": ["r²SCAN single point with electric field gradients, with its SCF unconverged (16 atoms, 504 k-points, spin-polarised): 15 min on 16 vCPUs (AMD EPYC).", "r²SCAN single point with electric field gradients, 2 runs (16 atoms, spin-polarised): 18 min (504 k-points) and 19 min (240 k-points) on 32 vCPUs.", "r²SCAN single point, with its SCF unconverged (16 atoms, 288 k-points, spin-polarised): 13 min on 16 vCPUs (AMD EPYC).", "r²SCAN single point (16 atoms, 288 k-points, spin-polarised): 18 min on 32 vCPUs (AMD EPYC).", "Together these used 37 vCPU-hours."]}}